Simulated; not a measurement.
{"formula": "Sr3WO6", "space_group": "Cc", "property": "effective masses", "method": {"name": "r²SCAN without spin–orbit coupling or phonons, as the bare bands' conductivity masses, averaged over each edge's carriers at 300 K", "program": "The DFT code and BoltzTraP2 26.3.1", "known_error": "We have no test on bands as narrow as its holes', whose masses depend strongly on the functional, and whose real carriers often hop as small polarons, while in our tests the electrons' masses of 12 semiconductors were 8% off HSE06's."}, "notes": ["A carrier's mass is the harmonic mean over directions.", "The distance to the next band is the least at one k-point, among the states within 0.1 eV of the edge.", "A density-of-states mass gives the effective density of states at 300 K, and can lie under the conductivity mass where a band isn't parabolic.", "Spin–orbit coupling on its heavy atoms can change the masses markedly.", "Values are capped at 50 mₑ. A heavier mass is only rough, and the interpolation's noise can make it far too light.", "Coordinates of k are in the reciprocal axes of the conventional cell.", "The remaining notes are on the crystal's structure and ground state.", "In a wide-gap oxide of Ti, V, Nb, Ta, Mo or W, the gap in r²SCAN is typically 0 to 15% below the measured edge of absorption, by our tests."], "caution": "Some of these results are doubtful; see the notes after them.", "values": {"electron_mass_mₑ": 2.1, "electron_masses_by_direction_mₑ": {"at 36° from the normal to the ab plane": 0.96, "along b": 4.5, "at 36° from a": 6.7}, "electron_density_of_states_mass_mₑ": 2.5, "effective_density_of_conduction_states_at_300_K_per_cm3": 9.8e+19, "conduction_bottom_at": "zone-boundary point k = (0, 1, 0)", "distance_to_the_next_conduction_band_eV": 0.03, "hole_mass_mₑ": 43, "hole_masses_by_direction_mₑ": {"at 35° from c": 30, "along b": "over 50", "at 35° from the normal to the bc plane": "over 50"}, "hole_density_of_states_mass_mₑ": 15, "effective_density_of_valence_states_at_300_K_per_cm3": 1.4e+21, "valence_top_at": "Γ", "distance_to_the_next_valence_band_eV": 0.0}, "structure": {"cell": {"a": 10.074, "b": 17.693, "c": 10.182, "beta": 108.66}, "sites": [["Sr", "4a", 0, 0.0674, 0], ["Sr", "4a", 0.0606, 0.259, 0.8729], ["Sr", "4a", 0.0664, 0.1046, 0.3821], ["Sr", "4a", 0.1001, 0.4251, 0.4006], ["Sr", "4a", 0.3269, 0.4051, 0.124], ["Sr", "4a", 0.335, 0.2645, 0.6063], ["Sr", "4a", 0.3382, 0.0918, 0.1838], ["Sr", "4a", 0.4192, 0.223, 0.9697], ["Sr", "4a", 0.4344, 0.0756, 0.5438], ["W", "4a", 0.2027, 0.0846, 0.7504], ["W", "4a", 0.2052, 0.4179, 0.7557], ["W", "4a", 0.2107, 0.2542, 0.2606], ["O", "4a", 0.0429, 0.382, 0.6104], ["O", "4a", 0.049, 0.0235, 0.7591], ["O", "4a", 0.0768, 0.156, 0.6282], ["O", "4a", 0.0905, 0.4148, 0.8762], ["O", "4a", 0.0923, 0.1701, 0.1723], ["O", "4a", 0.1028, 0.3165, 0.1215], ["O", "4a", 0.1184, 0.2708, 0.393], ["O", "4a", 0.1503, 0.4805, 0.1982], ["O", "4a", 0.2006, 0.137, 0.9156], ["O", "4a", 0.2052, 0.0276, 0.5826], ["O", "4a", 0.2728, 0.316, 0.8165], ["O", "4a", 0.3098, 0.4119, 0.6287], ["O", "4a", 0.3197, 0.1755, 0.3923], ["O", "4a", 0.3421, 0.333, 0.3598], ["O", "4a", 0.3403, 0.0122, 0.8515], ["O", "4a", 0.3435, 0.2375, 0.1661], ["O", "4a", 0.3542, 0.4579, 0.9083], ["O", "4a", 0.3646, 0.1434, 0.7425]], "relaxed_in": "r²SCAN", "starting_structure": "a calculated one from the Materials Project"}, "ground_state": {"method": "r²SCAN", "program": "dft", "energy_above_hull_meV_per_atom": 0, "magnetic_order": "none"}, "notes_on_the_results": {"notes": ["Holes, whose edge lies at Γ: 30.3 mₑ at 35° from c, 55 along b and 55 at 35° from the normal to the bc plane, with a harmonic mean of 43.1. Their density-of-states mass, with all bands and valleys, is 14.9 mₑ. At the edge's own wavevector, the next band lies 0.01 eV lower. Among the states within 0.1 eV of the edge, that vertical distance falls to zero.", "With spin–orbit coupling the valence top is at a point near k = (0, 0.17, 0), so the holes' masses may differ from these."]}, "run_times": {"this_property": ["r²SCAN single point with band energies, 5 runs (60 atoms, 18 k-points): from 38 s (bands at 24 k-points) to 5.0 min (bands at 320 k-points) on 16 vCPUs, summing to 17 min.", "BoltzTraP2, band interpolation and Boltzmann transport (60 atoms, 28 bands, 293 irreducible k-points): 8 s on 4 vCPUs (AMD EPYC).", "Together these used 4.4 vCPU-hours."]}}